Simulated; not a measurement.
{"formula": "LaSF", "space_group": "Pnma", "property": "Bader charges", "method": {"name": "r²SCAN, with Bader's analysis of the density", "program": "our DFT code", "known_error": "In our tests on over 100 crystals, our DFT code's and VASP's mean charges of an element differed by 0.01 e in the median, and by about 0.3 e at most, in perchlorates, where our DFT code's match a calculation with all the electrons."}, "notes": ["A Bader charge is not an oxidation state: in a salt it's usually smaller, and in an alloy it also counts how the atoms share the space.", "Our own script averages the atoms' charges, and gives any maximum of the density on a bond between two like atoms of a non-metal or metalloid to those atoms.", "The remaining notes are on the crystal's structure and ground state.", "The gap in r²SCAN is typically 20 to 30% too narrow, by our tests."], "caution": "The crystal's structure or ground state is in some doubt; see the notes after the results.", "structure": {"cell": {"a": 6.942, "b": 4.221, "c": 9.304}, "sites": [["La", "4c", 0.2313, 0.25, 0.0655], ["S", "4c", 0.1347, 0.25, 0.3691], ["F", "4c", 0.4528, 0.25, 0.5946]], "relaxed_in": "r²SCAN", "starting_structure": "a calculated one from the Alexandria database"}, "values": {"mean_charges_e": {"La": 2.11, "S": -1.29, "F": -0.82}, "mean_basin_volumes_Å3": {"La": 20.6, "S": 33.0, "F": 14.6}}, "ground_state": {"method": "r²SCAN", "program": "our DFT code", "energy_above_hull_meV_per_atom": 136, "magnetic_order": "none"}, "notes_on_the_results": {"notes": ["The remaining notes are on the crystal's structure and ground state.", "The crystal lies 136 meV per atom above another structure of this formula, a measured one (COD 1521890) in space group P4/nmm."]}, "run_times": {"this_property": ["Our DFT code, r²SCAN single point with Bader charges (12 atoms, 144 k-points): 26 s on 4 vCPUs (Intel Xeon)."]}}